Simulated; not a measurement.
{"formula": "KTlBaCl6", "space_group": "P-31c", "property": "Bader charges", "method": {"name": "r²SCAN+rVV10, with Bader's analysis of the density", "program": "our DFT code", "known_error": "In our tests on over 100 crystals, our DFT code's and VASP's mean charges of an element differed by 0.01 e in the median, and by about 0.3 e at most, in perchlorates, where our DFT code's match a calculation with all the electrons."}, "notes": ["A Bader charge is not an oxidation state: in a salt it's usually smaller, and in an alloy it also counts how the atoms share the space.", "Our own script averages the atoms' charges, and gives any maximum of the density on a bond between two like atoms of a non-metal or metalloid to those atoms.", "The values leave out spin–orbit coupling.", "The remaining notes are on the crystal's structure and ground state.", "The gap of a halide in r²SCAN+rVV10 is typically 25 to 35% too narrow, by our tests."], "values": {"mean_charges_e": {"K": 0.87, "Tl": 1.41, "Ba": 1.64, "Cl": -0.65}, "mean_basin_volumes_Å3": {"K": 21.7, "Tl": 17.6, "Ba": 28.6, "Cl": 35.8}}, "structure": {"cell": {"a": 7.509, "c": 11.942}, "sites": [["K", "2b", 0, 0, 0], ["Tl", "2c", "1/3", "2/3", 0.25], ["Ba", "2d", "2/3", "1/3", 0.25], ["Cl", "12i", 0.0477, 0.3827, 0.1254]], "relaxed_in": "r²SCAN+rVV10", "starting_structure": "a calculated one from the Alexandria database"}, "ground_state": {"method": "r²SCAN+rVV10", "program": "our DFT code", "energy_above_hull_meV_per_atom": 69, "magnetic_order": "none"}, "notes_on_the_results": {"notes": ["The basins leave out 3% of the cell, where the density is under 0.001 electrons per bohr³."]}, "run_times": {"this_property": ["Our DFT code, r²SCAN+rVV10 single point with Bader charges (18 atoms, 81 k-points): 14 s on 16 vCPUs (Intel Xeon)."]}}